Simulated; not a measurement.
{"formula": "Nd5Tl3", "space_group": "I4/mcm", "property": "magnetic moments under pressure", "method": {"name": "r²SCAN, from cells of slightly less and more volume with the shape and atoms relaxed, at 0 K", "program": "our DFT code", "known_error": "In our tests of r²SCAN on three strongly magnetic metals, the net moment's fall with pressure was within 12% of the measured one in two of them, but three times too small in YFe₂, and in 29 crystals whose d ln m/d ln V was 1 or more, another meta-GGA found no magnetic order in half, and typically differed by a factor of two in the rest; none of those tests used our PAW files with 4f in the core."}, "notes": ["The values leave out spin–orbit coupling.", "The remaining notes are on the crystal's structure and ground state.", "Nd is calculated as trivalent, with its 4f electrons held in the core, so their moment and levels are left out. Its PAW file is pslibrary's, regenerated with an added f projector that was set by agreement with VASP.", "The ground state's values with spin–orbit coupling are our DFT code's without it, plus the changes that VASP finds in r²SCAN, since our DFT code can't add it with our PAW files that hold 4f electrons in the core."], "caution": "Some of these results are doubtful; see the notes after them.", "structure": {"cell": {"a": 12.576, "c": 6.301}, "sites": [["Nd", "4b", 0, 0.5, 0.25], ["Nd", "16k", 0.0861, 0.2171, 0], ["Tl", "4a", 0, 0, 0.25], ["Tl", "8h", 0.1599, 0.6599, 0]], "relaxed_in": "r²SCAN", "starting_structure": "a calculated one from the Materials Project"}, "values": {"log_moment_slope_with_log_volume": 5.19, "hydrostatic_bulk_modulus_GPa": 47.0}, "ground_state": {"method": "r²SCAN", "program": "our DFT code", "energy_above_hull_meV_per_atom": 0, "magnetic_order_without_4f_moments": "ferromagnetic", "kind_of_order_is_decided_in_this_method": false}, "notes_on_the_results": {"notes": ["With 2% less and more volume (steps of 0.02 in ln V), and the shape and atoms relaxed, in the same magnetic order, the pressure changes by +0.99 and −0.89 GPa, which is a bulk modulus of 47.0 GPa. Each 1% of volume changes a by 0.23% and c by 0.54%.", "The integral of the spin density's size, which is 0.16 μB per atom, changes by −11.02% when squeezed and by +9.72% when stretched, so d ln m/d ln V is 5.19. The net moment changes by −0.076 and +0.068 μB per formula unit.", "In this method a strain lowers the structure's energy, so it is mechanically unstable, and these results are for it with its symmetry kept.", "The remaining notes are on the crystal's structure and ground state.", "Learned potentials relaxed some other structures of this formula and put them higher, and DFT didn't calculate them, so one may still be lower.", "The magnetic order is undecided, since the lowest states are too close to rank with confidence. DFT often gives a metal weak moments, outside its 4f shells, that the real one lacks, so this one's may not be real. In the real crystal, ordered 4f spins can induce such weak moments, and set their order."]}, "run_times": {"this_property": ["Our DFT code, r²SCAN relaxation in a fixed cell, 5 runs (16 atoms, 180 k-points, spin-polarised): from 54 s (1 step) to 2.0 min (3 steps) on 16 vCPUs, summing to 6.3 min."]}}